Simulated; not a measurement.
{"formula": "RaYbAgSe3", "space_group": "Cmcm", "property": "magnetic ground state among collinear orders", "method": {"name": "r²SCAN+rVV10", "program": "dft", "known_error": "On compounds of Ce, Yb and the actinides in our tests, it told rightly whether a magnet has a net moment or is an antiferromagnet in 29 of 41, and gave moments to 30 of 43 that have no magnetic order."}, "notes": ["The moments are spins alone, and a site's is that within a sphere whose radius is about 0.4 of its atom's shortest bond.", "The values with spin–orbit coupling rest on a further run, with no atom moved and the spins started along c. All the others leave it out.", "One compound that might be among its lowest competing phases, RaYb₂Se₄ (structure by analogy, space group Pnma, with 28 atoms in its primitive cell), went uncalculated, so the energy above the hull may be too low.", "Nearly all the compounds of Ra from which the hull is built are copies of like elements' compounds, so a missing competing phase is likelier than usual.", "r²SCAN binds trivalent Yb too weakly, by about 0.6 eV for each Yb atom beyond its usual error, and divalent YbCl₂ by 0.4, in our tests against measurement. It also puts Yb's filled 4f levels too high, which narrows the gap of a compound of divalent Yb or closes it.", "r²SCAN+rVV10 can give a metal moments that are too large, or that the real one lacks, and can choose the wrong order."], "caution": "Some of these results are doubtful; see the notes after them.", "structure": {"cell": {"a": 4.265, "b": 14.44, "c": 10.643}, "sites": [["Ag", "4c", 0, 0.4671, 0.25], ["Ra", "4c", 0, 0.7498, 0.25], ["Yb", "4a", 0, 0, 0], ["Se", "4c", 0, 0.0726, 0.25], ["Se", "8f", 0, 0.3661, 0.0473]], "relaxed_in": "r²SCAN+rVV10", "starting_structure": "a guess, made by putting other elements into another crystal's structure, with its cell estimated from like compounds, by learned potentials and a fit to DFT's volumes"}, "values": {"magnetic_order": "antiferromagnetic", "kind_of_order_is_decided_in_this_method": true, "net_moment_μB_per_formula_unit": 0.0, "site_moments_μB": {"Yb": [0.59, -0.59]}, "with_spin_orbit": {"sizes_of_spin_moments_μB": {"Yb": 0.5}}, "without_it_on_the_same_k_points": {"sizes_of_spin_moments_μB": {"Yb": 0.59}}, "list_of_orders": [{"order": "the ground state's order (spins opposed in all of the Yb–Yb pairs at 4.29 Å, all at 5.35 Å and half at 7.46 Å)", "energy_meV_per_magnetic_atom": -17.4}, {"order": "spins opposed in all of the Yb–Yb pairs at 4.29 Å, half at 5.35 Å and half at 7.46 Å", "energy_meV_per_magnetic_atom": -15.3}, {"order": "spins opposed in all of the Yb–Yb pairs at 4.29 Å, none at 5.35 Å and half at 7.46 Å", "energy_meV_per_magnetic_atom": -5.2}, {"order": "spins opposed in none of the Yb–Yb pairs at 4.29 Å, half at 5.35 Å and none at 7.46 Å", "energy_meV_per_magnetic_atom": -3.2}, {"order": "parallel spins", "energy_meV_per_magnetic_atom": 0}]}, "ground_state": {"method": "r²SCAN+rVV10", "program": "dft", "energy_above_hull_meV_per_atom": 0}, "notes_on_the_results": {"notes": ["By their coarse meshes of k-points, the list's energies can be several meV off.", "Spins are opposed in all of the Yb–Yb pairs at 4.27 Å and in all at 5.32 Å. The spins form alternating (112) layers, 3.2 Å apart.", "This is the lowest state found from ten collinear starts. The list's distances and energies, per Yb, are from rougher runs with fewer k-points, on the structure to which parallel spins first relaxed. With the two compared states relaxed and with the full k-points, this state lies 13.9 meV per Yb below parallel spins. The list leaves out further states, from −1.1 up.", "Parallel spins gain 8.2 meV per Yb by a distortion that changes the crystal's symmetry, to which an opposed order led, and the comparison allows for that. Much of that gain may come from another filling of the f orbitals, and not from the atoms' moves.", "In its magnetic order, a distortion shifts atoms by up to 0.04 Å, which is averaged out in the structure that is given.", "With an open 4f shell on Yb, the crystal may really have a gap: in our tests r²SCAN left none in NaYbS₂, to which HSE06 gave 2.2 eV.", "Spin–orbit coupling takes the ground state's density of states at the Fermi level from 0.46 to 0.56 per eV per atom."]}}